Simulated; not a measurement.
{"formula": "LaEuRu4Si4", "space_group": "P4/mmm", "property": "Mössbauer parameters", "of": {"nucleus": "151Eu"}, "method": {"name": "r²SCAN", "program": "dft", "known_error": "In our tests its isomer shifts missed 26 measured ones by 1.3 mm/s on average, of a range of 14."}, "notes": ["The parameters are for atoms at rest. Velocities are for the γ ray of 21.54 keV. The coupling is eQVzz, for the ground level's tabulated quadrupole moment Q of +903 mb (Stone, IAEA, INDC(NDS)-0833, 2021).", "The isomer shift is against EuF₃, from the density at the nucleus by a straight line that is fitted to the measured shifts of 26 sites. It spreads the shifts of Eu(II) about half as widely again as they are measured. For Eu(III) it has held only in oxides and a fluoride. Beside Cl and Br, r²SCAN left that ion partly divalent, and its shift 4 mm/s too low. We haven't compared this nucleus's calculated couplings with measured ones.", "Spin–orbit coupling is left out, which can move the gradients at and beside Eu. In our tests it moved some heavy elements' by next to nothing, and Bi's in Bi₂Se₃ by over half.", "The gradients are those of the magnetic state, whose order, uneven filling of the orbitals or slight distortion can give a site a gradient or an asymmetry that the structure's symmetry forbids.", "In a metal, Eu that is really trivalent or of intermediate valence can come out too nearly divalent, with a shift that is several mm/s too low.", "The remaining notes are on the crystal's structure and ground state.", "r²SCAN puts Eu's filled 4f levels too high, which narrows the gap of a compound of divalent Eu or closes it, and its volume can be 5% too small. It also binds trivalent Eu too weakly, by about 0.6 eV for each Eu atom beyond its usual error, in our test against measurement.", "r²SCAN can choose the wrong magnetic order in a metal."], "caution": "The crystal's structure or ground state is in some doubt; see the notes after the results.", "structure": {"cell": {"a": 4.219, "c": 9.921}, "sites": [["La", "1a", 0, 0, 0], ["Eu", "1d", 0.5, 0.5, 0.5], ["Ru", "4i", 0, 0.5, 0.2513], ["Si", "2g", 0, 0, 0.3612], ["Si", "2h", 0.5, 0.5, 0.143]], "relaxed_in": "r²SCAN", "starting_structure": "a guess, made by putting other elements into another crystal's structure, and relaxing or resizing it with learned potentials"}, "values": {"sites": {"Eu": {"isomer_shift_mm_per_s": -6.4, "quadrupole_coupling_mm_per_s": -23.74, "Vzz_1e21_V_per_m2": -18.9, "asymmetry": 0, "Vzz_axis": "along c (towards a neighbouring Si)"}}}, "ground_state": {"method": "r²SCAN", "program": "dft", "energy_above_hull_meV_per_atom": 3, "magnetic_order": "ferromagnetic", "kind_of_order_is_decided_in_this_method": false}, "notes_on_the_results": {"notes": ["No hyperfine field is given, since in our tests at Eu and Gd its contact part was 3 to 8 times the whole measured field.", "The remaining notes are on the crystal's structure and ground state.", "The magnetic order is undecided, since the lowest states are too close to rank with confidence."]}, "run_times": {"this_property": ["r²SCAN single point with electric field gradients, 2 runs (10 atoms, spin-polarised): 51 s (1,024 k-points) and 2.1 min (2,250 k-points) on 16 vCPUs (Intel Xeon)."]}}